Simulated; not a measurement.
{"formula": "CdS", "space_group": "Fm-3m", "property": "doping limits", "method": {"name": "r²SCAN supercells of the charged native defects, at one k-point, corrected for their size, and set against HSE06's band edges", "program": "VASP 6.6.1, with our DFT code for the band edges and the permittivity, and pydefect 0.10.1 for the correction", "known_error": "Where two crystals' limits differed by 0.75 eV or more, the one with the lower value had reached the higher measured carrier density in 26 of 26 p-type pairs, mostly against three oxides, and 36 of 47 n-type ones, and in wide gaps the limits can be too hopeful by 0.7 eV or more."}, "notes": ["The limits are from vacancies of Cd and S; interstitial Cd and S; the antisites S on Cd and Cd on S. Net charges are in brackets, with any spin. With its electrons paired, each is taken at its usual charges, or, if it has none, at growing charges of both signs, up to one that is too great for it, and beyond 4 only as far as its ions' full charges lead. Unpaired electrons are tried where one of those states has a level for them. A listed state needn't be the defect's stable one anywhere in the gap, and at a high charge may include carriers that the host traps beside it. The supercell has 54 atoms, and its images lie 11.6 Å apart. There, at one mean-value k-point, away from Γ, VASP relaxed 18 defect structures with PBEsol, and then, with r²SCAN, each defect's best at each charge that it held. A relaxation stops, often at its first step in the second functional, once it is predicted to gain under 4 meV more in the first or 8 meV in the second, and that gain is counted. One that runs out of steps may have up to 50 meV left. The size correction (after Kumagai and Oba) uses a static permittivity of 29.", "A limit is the Fermi level at which the first of these native defects costs nothing, and says nothing of whether a dopant dissolves or is shallow.", "The remaining notes are on the crystal's structure and ground state.", "A real form can lie above another if it is made at high pressure or temperature. DFT can also misrank two forms, as r²SCAN puts rutile above anatase, and hcp Co above bcc."], "caution": "The crystal's structure or ground state is in some doubt; see the notes after the results.", "structure": {"cell": {"a": 5.453}, "sites": [["Cd", "4a", 0, 0, 0], ["S", "4b", 0.5, 0.5, 0.5]], "relaxed_in": "r²SCAN", "starting_structure": "a calculated one from the Materials Project"}, "values": {"host_band_gap_eV": 1.24, "p_type_limit_above_valence_band_eV": 0.12, "n_type_limit_below_conduction_band_eV": -0.85, "growth_for_these_limits": "the best for each doping"}, "ground_state": {"method": "r²SCAN", "program": "our DFT code", "energy_above_hull_meV_per_atom": 80, "magnetic_order": "none"}, "notes_on_the_results": {"notes": ["Aligned by the mean electrostatic potential, HSE06's valence-band top lies 0.37 eV below r²SCAN's, and its conduction-band bottom 0.14 eV above r²SCAN's, whose gap is 0.72 eV with the supercell's settings. The chemical potentials are bounded by the crystal's competing phases, calculated in our DFT code with r²SCAN at 0 K. Any lower form of its own formula is ignored.", "p-type limit: 0.12 eV, counted from the valence-band top into the gap. With the Fermi level there, the S vacancy (2+) costs nothing. By HSE06's edges that is too near the edge to tell whether p-type doping is hindered. This is in the growth that favours p-type doping most, with chemical potentials, counted from the elements at 0 K, of −1.45 eV for Cd and −0.01 eV for S, in equilibrium with solid CdS₂ from the Materials Project.", "In that growth, with the Fermi level at the valence-band top, the formation energies, in the order in which the donors would pin it, are −0.24 eV for the S vacancy (2+), −0.13 eV for S on Cd (2+), 0.73 eV for interstitial Cd (2+) and 1.52 eV for Cd on S (2+). Around the S vacancy (2+), its 6 nearest Cd (at first 2.73 Å away) move about 0.15 Å outwards.", "n-type limit: −0.85 eV, counted from the conduction-band bottom into the gap, and so inside the band. Only with the Fermi level there would the Cd vacancy (2−) cost nothing. This is in the growth that favours n-type doping most, with chemical potentials, counted from the elements at 0 K, of 0.00 eV for Cd and −1.46 eV for S, in equilibrium with elemental Cd.", "In that growth, with the Fermi level at the conduction-band bottom, the formation energies, in the order in which the acceptors would pin it, are 1.70 eV for the Cd vacancy (2−) and 5.73 eV for interstitial S (2−). Around the Cd vacancy (2−), its 6 nearest S (at first 2.73 Å away) move about 0.1 Å outwards.", "S on Cd (4+), S on Cd (3+), Cd on S (4+) and Cd on S (3+) are left out, since each doesn't hold that charge here, and takes electrons from the valence band or from distant atoms. The S vacancy (2−), the S vacancy (−), interstitial S (−), Cd on S (2−) and Cd on S (−) are left out, since each doesn't hold that charge here, and gives electrons to the conduction band or to distant atoms. Whether a defect holds a charge was tested only in PBEsol or r²SCAN, so a state that is left out might be held with the Fermi level between r²SCAN's band edge and HSE06's. Both limits lie beyond r²SCAN's own band edges, so such a state could pin the Fermi level sooner. Far inside a band, a charge state that wasn't calculated can form first. So may one that the defect doesn't hold at the band's edge. Such a limit can therefore be too hopeful, by up to about 1 eV.", "The remaining notes are on the crystal's structure and ground state.", "The crystal lies 80 meV per atom above another structure of this formula, a measured one (COD 1011054) in space group P6_3mc.", "At its size, the gap in r²SCAN is typically 20 to 40% too narrow, by our tests, and can be under half the real one."]}, "run_times": {"this_property": ["Our DFT code, r²SCAN single point (2 atoms, 6×6×6 k-mesh): 4 s on 4 vCPUs (Intel Xeon Platinum 8259CL).", "Our DFT code, HSE06 single point with band energies (2 atoms, 7×7×7 k-mesh, bands at 3 k-points): 32 s on 16 vCPUs (AMD EPYC).", "Our DFT code, r²SCAN single point with band energies (2 atoms, 432 k-points, bands at 4 k-points): 4 s on 4 vCPUs (AMD EPYC).", "Our DFT code, r²SCAN DFPT Γ-point phonons, permittivity and Born charges with their ground state (2 atoms, 7×7×7 k-mesh, further k-points of its own for the field's response): 11 s on 4 vCPUs (AMD EPYC).", "pydefect, finite-size charge corrections, 24 runs: 2 to 3 s each on 4 vCPUs (AMD EPYC), summing to 53 s.", "Its runs, timed or not, include those on the perfect crystal, and any on an element, but not those behind its hull of competing phases."]}}